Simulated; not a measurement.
{"formula": "Y2Sn", "space_group": "Pnma", "property": "plasma frequency and Fermi velocity", "method": {"name": "r²SCAN", "program": "The DFT code and BoltzTraP2 26.3.1", "known_error": "In our tests on 28 metals, its plasma frequencies missed the measured ones by 13% in the median and were mostly too high, most of all in the magnets Fe and FeSn, at 1.7 and 2.6 times the measured."}, "notes": ["BoltzTraP2 interpolated the bands from 288 irreducible k-points. The sums over the Fermi surface are at 300 K, without spin–orbit coupling. The plasma frequency is Drude's, unscreened. All electrons are taken to have one mean free path λ, which isn't calculated. Correlations that make electrons heavier are left out."], "values": {"plasma_frequency_eV": 1.77, "rms_fermi_velocity_1e5_m_per_s": 2.72, "resistivity_times_mean_free_path_1e-16_ohm_m2": 45.8, "lowest_plasma_frequency_eV": 1.08, "highest_plasma_frequency_eV": 2.09, "resistivity_times_mean_free_path_along_best_axis_1e-16_ohm_m2": 33.3, "resistivity_times_mean_free_path_along_worst_axis_1e-16_ohm_m2": 105}, "structure": {"cell": {"a": 6.841, "b": 4.822, "c": 10.302}, "sites": [["Y", "4c", 0.0708, 0.25, 0.2073], ["Y", "4c", 0.1646, 0.25, 0.5472], ["Sn", "4c", 0.2026, 0.25, 0.868]], "relaxed_in": "r²SCAN", "starting_structure": "a calculated one from the Open Quantum Materials Database"}, "ground_state": {"method": "r²SCAN", "program": "dft", "energy_above_hull_meV_per_atom": 70, "magnetic_order": "none"}, "notes_on_the_results": {"notes": ["The plasma frequency is 2.09 eV along a, 1.96 along b and 1.08 along c, with a root mean square of 1.77. On their own k-mesh, these sums have 0.46 states per eV and atom at the Fermi level.", "The resistivity times λ is 33.3 × 10⁻¹⁶ Ω m² along a, 38.5 along b and 105 along c, with a harmonic mean of 45.8."]}, "run_times": {"this_property": ["r²SCAN single point with band energies, 5 runs (12 atoms, 140 k-points): from 12 s (bands at 48 k-points) to 29 s (bands at 320 k-points) on 16 vCPUs, summing to 1.8 min.", "BoltzTraP2, band interpolation and Boltzmann transport, 3 runs (12 atoms, 10 bands): from 2 s (48 irreducible k-points) to 2 s (288 irreducible k-points) on 4 vCPUs (AMD EPYC), summing to 6 s.", "Together these used 29 vCPU-minutes."]}}